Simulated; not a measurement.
{"formula": "Ag2HgGeTe2S2", "space_group": "C2", "property": "electric field gradients and quadrupole couplings", "method": {"name": "r²SCAN+rVV10", "program": "dft", "known_error": "These runs use's own PAW data, which differ from the ground state's."}, "notes": ["The gradients are for atoms at rest. Vzz is the tensor's principal value of largest size. A coupling is the size of eQVzz/h, for the isotope's tabulated quadrupole moment Q (Stone, IAEA, INDC(NDS)-0833, 2021).", "Spin–orbit coupling is left out, which can move the gradients at and beside Hg and Te. In our tests it moved some heavy elements' by next to nothing, and Bi's in Bi₂Se₃ by over half.", "We haven't compared a gradient at Hg with measurement, so the known error doesn't cover it.", "The remaining notes are on the crystal's structure and ground state.", "The ground state's two gaps alone don't show whether spin–orbit coupling has inverted the bands.", "r²SCAN+rVV10 puts Cu's and Ag's filled d levels too high, so such a compound's gap is typically 0.6 to 1.1 eV too narrow, and can close.", "With spin–orbit coupling a gap in r²SCAN+rVV10 is usually too narrow, unless the bands are inverted, so it needn't be nearer the real one than the gap without."], "caution": "Some of these results are doubtful; see the notes after them.", "values": {"sites": {"Ag": {"Vzz_1e21_V_per_m2": -7.64, "asymmetry": 0.52}, "Hg": {"Vzz_1e21_V_per_m2": 20.4, "asymmetry": 0.76, "Vzz_axis": "at 44° to its shortest bond (to S)", "isotope": "201Hg", "quadrupole_coupling_size_MHz": 191, "highest_NQR_line_MHz": 104}, "Ge": {"Vzz_1e21_V_per_m2": -1.76, "asymmetry": 0.27, "isotope": "73Ge", "quadrupole_coupling_size_MHz": 8.33, "highest_NQR_line_MHz": 1.38}, "Te": {"Vzz_1e21_V_per_m2": -40.3, "asymmetry": 0.97}, "S": {"Vzz_1e21_V_per_m2": 12.4, "asymmetry": 0.61, "isotope": "33S", "quadrupole_coupling_size_MHz": 20.8, "highest_NQR_line_MHz": 11.0}}}, "structure": {"cell": {"a": 13.286, "b": 5.929, "c": 5.912, "beta": 114.69}, "sites": [["Ag", "4c", 0.245, 0, 0.3191], ["Hg", "2a", 0, 0.4226, 0], ["Ge", "2b", 0, 0.9197, 0.5], ["Te", "4c", 0.139, 0.1829, 0.8427], ["S", "4c", 0.1063, 0.7268, 0.3582]], "relaxed_in": "r²SCAN+rVV10", "starting_structure": "a calculated one from the Open Quantum Materials Database"}, "ground_state": {"method": "r²SCAN+rVV10", "program": "dft", "energy_above_hull_meV_per_atom": 47, "magnetic_order": "none"}, "notes_on_the_results": {"notes": ["Where the asymmetry is near 1, Vzz's sign and axis say little."]}, "run_times": {"this_property": ["r²SCAN+rVV10 single point with electric field gradients (8 atoms, 200 k-points): 70 s on 4 vCPUs (Intel Xeon)."]}}